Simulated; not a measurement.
{"material": "Hf0.5Zr0.5O2 with Ge on 6.25% of the cation sites, as a (111) film at -3% biaxial strain", "series": ["Hf0.5Zr0.5O2 with 2 X on cation sites, in a cell of 32 formula units, as a (111) film at -3% strain: the element X changes", "Hf0.5Zr0.5O2 with 2 Ge on cation sites, in a cell of 32 formula units, as a (111) film: the strain changes", "Fluorite oxides with 2 Ge on cation sites, in a cell of 32 formula units, as a (111) film at -3% strain: the host changes"], "method": "Plane-wave PAW DFT in our DFT code, with static nuclei, in a neutral periodic cell of 32 formula units, Hf15Zr15Ge2O64. Structures were searched with the learned potential PET-MAD, which also proposed the steps, and relaxed on r²SCAN+rVV10's forces at the k-point (¼, ¼, ¼). Values in r²SCAN, PBEsol and LDA are each relaxed again in that functional, on its own lattice, and HSE06's are single points on the r²SCAN+rVV10 structures. Energies, gaps and charges are taken on four k-points that include Γ, after a search for lower electronic states, which also tries spin in the main method, and in the others if the gap is narrow. A gap is between the last filled and the first empty level there, a defect's included. The smooth cutoff is centred at 570 eV, or 510 eV in HSE06. The film is a bulk cell with no surfaces, whose plane is held at this strain from the same composition's stress-free polar phase (positive is tensile). It can stretch and shear out of that plane. The polar phase's long axis is a, its polar and spacer layers alternate along b, and its polar axis is c. Space groups are those of the pure oxides. Each phase was tested for a plateau by relaxing its atoms further, towards 0.001 eV/Å, and then its cell if they moved, and any fall of over 0.5 meV per formula unit was kept. The cations are in one fixed quasi-random arrangement. Coordinations are Hoppe's effective ones, with their weighted bond lengths. The search for the tetragonal phase leans against forms in which Hf and Zr lose their eighth bond, and of two searches for a sevenfold phase, one that keeps it whole is preferred to one that half collapses. Each rival phase is clamped to the same plane, in the lowest of the orientations that fit it best. The polar phase has the film's named orientation, and is listed again in its own lowest one, which is the fair match for its rivals. Lattices are in the first one's axes. The orientations that are tried follow the pure phase's shape and symmetry, so with dopants or vacancies an untried one can lie lower. The other methods keep the main one's orientations, which needn't be their lowest, as the functionals differ in how far they favour a denser one. A phase that wasn't found may last in an orientation that fits less well. Two cells' levels are lined up by the mean electrostatic potential at their O atoms. There is no vibrational, surface or interface energy.", "known_errors": ["The checks against measurements give mean differences, for r²SCAN+rVV10 unless another method is named. Our marks were set beforehand. A value's is in brackets, and changes between compositions or stresses have to be within 50% of their size, with 80% going the right way.", "The polar phase's lattice constants, against measured ones of HfO2 with Ce, Y or Zr and of ZrO2: 0.6% off on 16 values (mark 1%). This met our marks.", "The HSE06 gap, against a film of Hf0.5Zr0.5O2: 6% too high on 1 value (mark 10%). This met our marks.", "The tetragonal phase's energy over the monoclinic's at 0 K, against the heats of that change in hot HfO2 and ZrO2: 28% too high on 2 values (mark 30%); the change is 98% off. This missed our marks.", "Whether the dopants with which one lab found a high remanent polarisation (Y, La, Sr, Ba, Nd, Sm and Er) favour polar over monoclinic HfO2, at 6.25%, more than those with a low one (Al, Ga, In, Mg, Co and Ni): 42 of 42 pairs go the right way. This met our marks. The order within either group wasn't tested.", "Which way HfO2's phases move with more Y, Sr, Ba, Mg or Ce, against experiment: 5 of 6 go the right way. This met our marks. The wrong one is Mg's.", "Other dopants weren't checked, nor the effects of vacancies or strain.", "VASP's r²SCAN+rVV10 differs by 6% on 23 energies (of 36 meV per formula unit on average).", "In undoped crystals, on 33 energies (of 47 meV per formula unit on average), the differences from the RPA are 6% for r²SCAN+rVV10, 33% for r²SCAN, 13% for PBEsol, 35% for LDA and 50% for HSE06.", "A doped cell's stress-free phases are searched twice, the second time harder. So a lower form may remain.", "Another quasi-random arrangement of the dopants changed 84 energies between phases by 24% on average, and 28 meV per formula unit at most."], "doubts": ["Some of these results are doubtful; see the notes after them."], "energy_over_the_antipolar_phase_meV_per_formula_unit": {"tetragonal (P4₂/nmc)": {"r²SCAN+rVV10": -33.5, "r²SCAN": -40.5, "PBEsol": -35.5, "LDA": -35.0, "HSE06": -55.2, "methods_agree_on_the_sign": "yes"}}, "lowest_of_these": {"r²SCAN+rVV10": "tetragonal", "r²SCAN": "tetragonal", "PBEsol": "tetragonal", "LDA": "tetragonal", "HSE06": "tetragonal", "note": "In r²SCAN+rVV10 a cell that isn't counted as its phase lies lower still: the monoclinic start's end."}, "phases": {"polar orthorhombic (Pca2₁)": {"search": "PET-MAD relaxed 1 start, of which 0 kept this phase, and r²SCAN+rVV10 refined 1.", "not_found": "In r²SCAN+rVV10 it relaxed to a structure nearer to the tetragonal phase. It ended 0.27 Å rms from the pure tetragonal phase, with 0 atoms over 0.7 Å from its sites, and 17% of the way to the polar phase. That end lies at -34.2 meV per formula unit from the antipolar phase."}, "monoclinic (P2₁/c)": {"search": "PET-MAD relaxed 2 starts, of which 0 kept this phase, and r²SCAN+rVV10 refined 1.", "not_found": "In r²SCAN+rVV10 it relaxed to a structure nearer to the tetragonal phase. It ended 0.32 Å rms from the pure tetragonal phase, with 0 atoms over 0.7 Å from its sites, and 35% of the way to the monoclinic phase. That end lies at -44.1 meV per formula unit from the antipolar phase."}, "antipolar orthorhombic (Pbca)": {"search": "PET-MAD relaxed 19 starts, of which 19 kept this phase, and r²SCAN+rVV10 refined 2.", "r²SCAN+rVV10": {"a_b_c_A": [5.179, 5.001, 4.955], "angles_deg": [87.8, 88.7, 87.9], "volume_per_cation_site_A3": 32.03, "by_element": {"Ge": {"coordination": 5.8, "bond_A": 1.931, "bader_charge_e": 2.52}, "Hf": {"coordination": 6.8, "bond_A": 2.115, "bader_charge_e": 2.72}, "Zr": {"coordination": 6.7, "bond_A": 2.125, "bader_charge_e": 2.69}, "O": {"coordination": 3.3, "bond_A": 2.102, "bader_charge_e": -1.35}}, "mean_stress_in_the_plane_GPa": -10.5}, "r²SCAN": {"a_b_c_A": [5.194, 5.016, 4.969], "angles_deg": [87.8, 88.8, 87.9]}, "PBEsol": {"a_b_c_A": [5.174, 4.997, 4.951], "angles_deg": [87.8, 88.6, 87.8]}, "LDA": {"a_b_c_A": [5.13, 4.954, 4.911], "angles_deg": [87.9, 88.5, 87.8]}, "gap_eV": {"r²SCAN+rVV10": 4.12, "r²SCAN": 4.11, "PBEsol": 3.51, "LDA": 3.54, "HSE06": 5.27}}, "tetragonal (P4₂/nmc)": {"search": "PET-MAD relaxed 19 starts, of which 19 kept this phase, and r²SCAN+rVV10 refined 3.", "r²SCAN+rVV10": {"a_b_c_A": [5.253, 5.041, 5.048], "angles_deg": [86.4, 86.9, 86.6], "volume_per_cation_site_A3": 33.25, "by_element": {"Ge": {"coordination": 4.0, "bond_A": 1.784, "bader_charge_e": 2.51}, "Hf": {"coordination": 6.2, "bond_A": 2.112, "bader_charge_e": 2.73}, "Zr": {"coordination": 6.6, "bond_A": 2.136, "bader_charge_e": 2.69}, "O": {"coordination": 3.0, "bond_A": 2.09, "bader_charge_e": -1.35}}, "mean_stress_in_the_plane_GPa": -3.0, "rms_shift_from_the_pure_phase_A": 0.21, "share_of_Hf_and_Zr_with_eight_bonds_of_those_that_vacancies_allow": 0.57}, "r²SCAN": {"a_b_c_A": [5.3, 5.058, 5.066], "angles_deg": [86.3, 86.6, 86.3]}, "PBEsol": {"a_b_c_A": [5.256, 5.071, 5.089], "angles_deg": [85.5, 86.3, 86.1]}, "LDA": {"a_b_c_A": [5.166, 4.993, 5.002], "angles_deg": [86.5, 87.2, 87.0]}, "gap_eV": {"r²SCAN+rVV10": 4.69, "r²SCAN": 4.73, "PBEsol": 4.04, "LDA": 4.12, "HSE06": 5.84}}, "best-oriented polar": {"search": "PET-MAD relaxed 4 starts, of which 0 kept this phase, and r²SCAN+rVV10 refined 1.", "not_found": "In r²SCAN+rVV10 it relaxed to a structure nearer to the tetragonal phase. It ended 0.27 Å rms from the pure tetragonal phase, with 0 atoms over 0.7 Å from its sites, and 15% of the way to the polar phase. That end lies at -34.2 meV per formula unit from the antipolar phase."}, "non-polar orthorhombic (Pbcn)": {"not_found": "It wasn't found without stress, so it wasn't tried as a film."}}, "r²SCAN+rVV10_structure_of_the_polar_start's_end": {"cell_A": [[10.403, 0.36, 0.315], [0.164, 10.094, 0.315], [0.164, 0.36, 10.113]], "fractional_positions": {"Ge": "0.9905 0.9852 0.9980; 0.2551 0.5148 0.2738", "Hf": "0.0038 0.9941 0.4875; 0.9933 0.2275 0.7471; 0.9947 0.4883 0.4981; 0.9925 0.7398 0.2546; 0.2547 0.2623 0.5237; 0.2391 0.7495 0.5098; 0.5062 0.2504 0.2751; 0.4891 0.2477 0.7647; 0.5069 0.5126 0.0155; 0.5028 0.4948 0.5164; 0.4964 0.7449 0.2618; 0.7461 0.9972 0.7613; 0.7522 0.2402 0.0017; 0.7629 0.2352 0.5069; 0.7601 0.7455 0.0072", "Zr": "0.9925 0.2307 0.2367; 0.9900 0.4782 0.9978; 0.0094 0.7407 0.7607; 0.2599 0.0191 0.2717; 0.2571 0.0061 0.7743; 0.2605 0.2732 0.0362; 0.2556 0.5046 0.7826; 0.2517 0.7579 0.0166; 0.4898 0.0023 0.0137; 0.4887 0.9888 0.5131; 0.4881 0.7447 0.7519; 0.7411 0.9892 0.2668; 0.7505 0.4960 0.2618; 0.7518 0.4984 0.7583; 0.7663 0.7454 0.5180", "O": "0.1526 0.1297 0.1385; 0.1058 0.1411 0.3888; 0.1528 0.1223 0.6426; 0.0824 0.0884 0.8859; 0.0975 0.3734 0.1342; 0.1699 0.4075 0.3877; 0.0924 0.3619 0.6239; 0.1514 0.3588 0.8843; 0.1645 0.6337 0.1741; 0.0859 0.6503 0.4177; 0.1526 0.6239 0.6575; 0.1078 0.6138 0.9101; 0.0775 0.8656 0.1003; 0.1455 0.8838 0.3638; 0.0925 0.8622 0.6106; 0.1646 0.8446 0.8515; 0.4054 0.1492 0.1458; 0.3556 0.1239 0.3982; 0.4019 0.1256 0.6448; 0.3415 0.1324 0.8978; 0.3425 0.4068 0.1644; 0.4170 0.3570 0.4215; 0.3417 0.3710 0.6584; 0.4069 0.3789 0.9124; 0.4115 0.6577 0.1197; 0.3448 0.6135 0.3741; 0.3947 0.6299 0.6248; 0.3583 0.6275 0.8854; 0.3317 0.8989 0.1288; 0.3925 0.8655 0.3917; 0.3433 0.8761 0.6349; 0.4051 0.8794 0.8891; 0.6608 0.1512 0.1616; 0.6071 0.1278 0.4084; 0.6531 0.1522 0.6594; 0.5904 0.1543 0.9139; 0.5879 0.4060 0.1743; 0.6616 0.3830 0.4158; 0.5859 0.4043 0.6793; 0.6636 0.4062 0.9237; 0.6542 0.6428 0.1439; 0.5970 0.6239 0.3889; 0.6463 0.6404 0.6412; 0.6060 0.6515 0.8936; 0.5769 0.9090 0.1746; 0.6457 0.8761 0.4154; 0.5919 0.9013 0.6702; 0.6600 0.9053 0.9247; 0.9043 0.0954 0.1075; 0.8565 0.1182 0.3676; 0.9030 0.1103 0.6203; 0.8377 0.1315 0.8610; 0.8449 0.3561 0.1321; 0.9115 0.3657 0.3752; 0.8425 0.3637 0.6304; 0.9027 0.3648 0.8733; 0.9077 0.6073 0.1347; 0.8495 0.6193 0.3819; 0.9030 0.6104 0.6356; 0.8578 0.6241 0.8801; 0.8287 0.8464 0.1580; 0.8982 0.8703 0.3895; 0.8459 0.8585 0.6549; 0.9084 0.8779 0.8992"}}, "notes_on_the_results": {"doubts": ["The cell that is listed as tetragonal is so only on average. It has distorted with the cell's own period, and only 57% of the Hf and Zr that could have eight bonds keep them. An undistorted tetragonal phase would lie higher."]}, "run_times": ["one phase's search with PET-MAD, and its r²SCAN+rVV10 relaxations in our DFT code, 5 runs (96 atoms): 207 to 347 s each on 4 vCPUs (AMD EPYC).", "one phase's search with PET-MAD, and its r²SCAN+rVV10 relaxations in our DFT code, 5 runs (96 atoms): 261 to 378 s each on 8 vCPUs (AMD EPYC).", "tighter r²SCAN+rVV10 relaxations of the phases in our DFT code, 3 runs (96 atoms): 62 to 273 s each on 8 vCPUs (AMD EPYC, Intel Xeon).", "one phase's r²SCAN+rVV10 relaxations in our DFT code as a clamped film, with starts and steps from PET-MAD, 5 runs (96 atoms): 246 to 764 s each on 8 vCPUs (AMD EPYC, Intel Xeon).", "r²SCAN+rVV10 single points in our DFT code, with a search for lower electronic states and Bader charges (96 atoms): 1,122 s on 8 vCPUs (Intel Xeon).", "the phases, bands and saddle relaxed again in r²SCAN, in our DFT code, with steps from PET-MAD (96 atoms): 227 s on 8 vCPUs (Intel Xeon).", "tighter r²SCAN relaxations of the phases in our DFT code (96 atoms): 249 s on 8 vCPUs (Intel Xeon).", "r²SCAN single points in our DFT code, with a search for lower electronic states (96 atoms): 420 s on 8 vCPUs (Intel Xeon).", "the phases, bands and saddle relaxed again in PBEsol, in our DFT code, with steps from PET-MAD (96 atoms): 447 s on 8 vCPUs (Intel Xeon).", "tighter PBEsol relaxations of the phases in our DFT code (96 atoms): 104 s on 8 vCPUs (AMD EPYC).", "PBEsol single points in our DFT code, with a search for lower electronic states (96 atoms): 42 s on 8 vCPUs (Intel Xeon).", "the phases, bands and saddle relaxed again in LDA, in our DFT code, with steps from PET-MAD (96 atoms): 138 s on 8 vCPUs (AMD EPYC).", "tighter LDA relaxations of the phases in our DFT code (96 atoms): 168 s on 8 vCPUs (Intel Xeon).", "LDA single points in our DFT code, with a search for lower electronic states (96 atoms): 52 s on 8 vCPUs (AMD EPYC 9755).", "HSE06 single points in our DFT code, with a search for lower electronic states (96 atoms): 21 s on one H100."]}